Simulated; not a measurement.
{"reaction": "SbH2(NH2) → SbH2 + NH2", "what": "Loss of NH2 from amidodihydridoantimony as a radical, in the gas", "ligands": {"NH2": "amido"}, "about": "Each species is calculated as one uncharged molecule in vacuum, in its lowest form found, whatever its form in a real solid, liquid or vapour. Molecules are chosen to fill series, and some have never been made.", "series": ["Loss of NH2 from MH2(NH2) as a radical, in the gas", "Loss of X from SbH2X as a radical, in the gas", "Loss of NH2 from Sb(NH2)Z2 as a radical, in the gas"], "method": {"program": "The DFT code, in Gaussian basis sets, with all electrons and scalar relativity (X2C).", "structures": "Shapes, conformers and spins were searched with the learned potential OrbMol-v2. The lowest few of each spin were then relaxed in PBE0-D3(BJ), which also gave the harmonic vibrations. That used x2c-TZVPPall on C and H, and the energies' basis on other atoms.", "energies": "Single points on those structures, each with a search for lower electronic states, in x2c-TZVPPall (quadruple zeta from K on) with added diffuse functions, and with no counterpoise correction. Open shells are unrestricted, and so is a singlet where that lowers it. Each species has the spin that is lowest in ωB97M-V, which is the main method. ωB97M(2) is a double hybrid.", "CCSD(T)": "On restricted Hartree–Fock orbitals, in x2c-TZVPPall, plus MP2's change on going to x2c-QZVPPall with added diffuse functions. Hf to Hg instead have cc-pwCVTZ-PP and cc-pwCVQZ-PP, with core potentials. The valence is correlated, with any shells just under it, and the rest is frozen. It isn't extrapolated to a complete basis.", "thermal_terms": "An ideal gas at 1 bar, of rigid rotors with PBE0-D3(BJ)'s unscaled harmonic vibrations. The entropy of modes under about 100 cm⁻¹ is damped by Grimme's formula. Only one conformer counts, so entropies and free energies of floppy molecules are rough. All the methods share these terms, and the spin–orbit shift.", "charges_and_bond_orders": "Intrinsic charges and spin populations come from the DFT code's own form of intrinsic atomic orbitals, and bond orders are Wiberg–Mayer indices in similar orbitals.", "spin_orbit_coupling": "Its shift is that of self-consistent two-component PBE0, in a triple-zeta basis with spin–orbit core potentials on heavy atoms. A light degenerate radical has its first-order lowering instead, and a free F, Cl or Br atom has its hydride's shift plus that lowering (an atom's from the DFT code's built-in PBE atom)."}, "check_against_measurements": "This reaction counts as unchecked, as the check had too few cases like it. On 36 measured main-group bond enthalpies (nearly all to H, halogens or alkyls, and none of them to Ga or In), ωB97M-V is off by a mean of 10 kJ/mol (3.1%), and passes the marks that were set beforehand.", "check_of_the_search": "Of 139 random reactions that were searched again, with 2.5 times the effort and other random starts, 0 of 263 species and 2 of 32 saddles came out over 4 kJ/mol lower. The largest fall in a barrier was 41 kJ/mol (13%). The reaction enthalpies moved by a mean of 0.1 kJ/mol (0.04%). That leaves out 1 whose repeat hadn't ended.", "products_less_reactants": {"enthalpy_at_298_K_kJ_per_mol": {"ωB97M-V": 253.4, "PBE0-D3(BJ)": 248.3, "r²SCAN-D4": 237.5, "ωB97M(2)": 260.2, "CCSD(T)": 251.1}, "agreement": "The 5 values agree on its sign. They span 23 kJ/mol, or 9% of ωB97M-V's.", "its_parts_kJ_per_mol": {"ωB97M-V electronic energy": 271.1, "spin–orbit shift": -1.0, "PBE0-D3(BJ) zero-point energy": -23.5, "heating to 298 K": 6.8}, "PBE0-D3(BJ)_entropy_at_298_K_J_per_mol_K": 145, "ωB97M-V_Gibbs_energy_at_1_bar_kJ_per_mol": {"298 K": 210, "500 K": 181, "700 K": 152}, "D3(BJ)_dispersion's_part_of_PBE0's_value_kJ_per_mol": 4.6}, "the_broken_bond_in_PBE0-D3(BJ)": {"ligand": "NH2", "distances_Å": {"Sb–N": 2.038}, "bond_order": 0.91, "relaxed_force_constant_N_per_m": 242, "ligand's_intrinsic_charge_e": -0.35, "ligand's_Bader_charge_e": -0.51, "electronic_energy_to_part_the_unrelaxed_fragments_kJ_per_mol": 267, "their_relaxation_afterwards_kJ_per_mol": {"the rest": 0, "the ligand": -2}}, "ceilings_on_the_rate": {"method": "A rough ceiling, as no path was searched: the equilibrium constant, times the rate at which the two products would rejoin if every collision of hard spheres 5 Å across did so, and at most kT/h. A barrier to rejoining, a change of spin or the need to line up makes the real rate lower, perhaps by powers of ten. It's the forward rate alone, in the high-pressure limit, so a small molecule at a reactor's pressure can be far slower, and a surface far faster. The rates aren't checked against measurements, and an error of 10 kJ/mol changes one 8-fold at 300 °C. The methods share their entropies, whose error can be tenfold too, and isn't in the spread.", "200 °C": {"log10_of_the_rate_per_s": {"ωB97M-V": -10.4, "PBE0-D3(BJ)": -9.8, "r²SCAN-D4": -8.6, "ωB97M(2)": -11.1, "CCSD(T)": -10.1}, "spread_across_methods_in_powers_of_ten": 2.5, "in_ωB97M-V": {"set_by": "the products' parting", "ΔH_kJ_per_mol": 254, "log10_of_the_prefactor_of_exp(−ΔH/RT)_per_s": 17.6}}, "300 °C": {"log10_of_the_rate_per_s": {"ωB97M-V": -5.6, "PBE0-D3(BJ)": -5.1, "r²SCAN-D4": -4.1, "ωB97M(2)": -6.2, "CCSD(T)": -5.3}, "spread_across_methods_in_powers_of_ten": 2.1, "in_ωB97M-V": {"set_by": "the products' parting", "ΔH_kJ_per_mol": 253, "log10_of_the_prefactor_of_exp(−ΔH/RT)_per_s": 17.5}}, "400 °C": {"log10_of_the_rate_per_s": {"ωB97M-V": -2.2, "PBE0-D3(BJ)": -1.8, "r²SCAN-D4": -0.9, "ωB97M(2)": -2.7, "CCSD(T)": -2.0}, "spread_across_methods_in_powers_of_ten": 1.8, "in_ωB97M-V": {"set_by": "the products' parting", "ΔH_kJ_per_mol": 252, "log10_of_the_prefactor_of_exp(−ΔH/RT)_per_s": 17.4}}}, "species": [{"species": "SbH2(NH2)", "name": "amidodihydridoantimony", "formula": "H4NSb", "spin": "singlet", "starts_relaxed": {"by the learned potential": 24, "by DFT, until clearly higher": 3}, "in_PBE0-D3(BJ)": {"bonds_to_the_centre": [{"ligand": "H", "count": 1, "distances_Å": {"Sb–H": 1.724}, "bond_order": 0.94, "relaxed_force_constant_N_per_m": 209, "ligand's_intrinsic_charge_e": -0.13}, {"ligand": "H", "count": 1, "distances_Å": {"Sb–H": 1.711}, "bond_order": 0.96, "relaxed_force_constant_N_per_m": 224, "ligand's_intrinsic_charge_e": -0.11}, {"ligand": "NH2", "count": 1, "distances_Å": {"Sb–N": 2.038}, "bond_order": 0.91, "relaxed_force_constant_N_per_m": 242, "ligand's_intrinsic_charge_e": -0.35}], "angles_degrees": {"H–Sb–H": [90], "H–Sb–N": [93, 99]}, "centre's_charge_e": {"intrinsic": 0.59, "Bader": 1.2}, "dipole_moment_D": 1.03, "highest_filled_level_eV": -7.33, "orbital_gap_eV": 6.42, "zero_point_energy_kJ_per_mol": 102.3, "entropy_at_298_K_J_per_mol_K": 284, "strongest_harmonic_infrared_bands_[cm⁻¹,km/mol]": [[522, 128], [699, 51], [849, 40], [1901, 228], [1955, 180]], "atoms_Å": "Sb 0.000 0.000 0.000; H -0.971 -1.294 -0.595; H -1.138 0.297 1.243; N -0.705 1.509 -1.175; H -1.654 1.370 -1.495; H -0.119 1.639 -1.989"}}, {"species": "SbH2", "name": "antimony dihydride", "formula": "H2Sb", "spin": "doublet", "⟨S²⟩_in_ωB97M-V": 0.754, "starts_relaxed": {"by the learned potential": 8, "by DFT, until clearly higher": 3}, "in_PBE0-D3(BJ)": {"bonds_to_the_centre": [{"ligand": "H", "count": 2, "distances_Å": {"Sb–H": 1.712}, "bond_order": 0.99, "relaxed_force_constant_N_per_m": 225, "ligand's_intrinsic_charge_e": -0.09}], "angles_degrees": {"H–Sb–H": [90]}, "centre's_charge_e": {"intrinsic": 0.17, "Bader": 0.66}, "centre's_intrinsic_spin_population": 1.05, "dipole_moment_D": 0.24, "highest_filled_level_eV": -6.38, "orbital_gap_eV": 3.27, "zero_point_energy_kJ_per_mol": 28.4, "entropy_at_298_K_J_per_mol_K": 235, "strongest_harmonic_infrared_bands_[cm⁻¹,km/mol]": [[839, 34], [1955, 329]], "atoms_Å": "Sb 0.000 0.000 0.000; H -0.379 -0.362 1.630; H 1.387 -0.999 0.090"}}, {"species": "NH2", "name": "aminyl radical", "formula": "H2N", "smiles": "[NH2]", "spin": "doublet", "⟨S²⟩_in_ωB97M-V": 0.753}], "run_times": ["search over shapes, conformers and spins, with the learned potential OrbMol-v2, 3 runs (3 to 6 atoms): 13 to 42 s each on 4 vCPUs (AMD EPYC).", "PBE0-D3(BJ) relaxations and vibrations, in the DFT code, 3 runs (3 to 6 atoms): 11 to 89 s each on 4 vCPUs (AMD EPYC).", "single points in four functionals, with PBE0's charges and bond orders, in the DFT code, 3 runs (3 to 6 atoms): 13 to 39 s each on 4 vCPUs (AMD EPYC).", "PBE0 single points without and with spin–orbit coupling, in the DFT code, 3 runs (3 to 6 atoms): 6 s each on 4 vCPUs (AMD EPYC).", "CCSD(T) in a triple-zeta basis, and MP2 in a quadruple-zeta one, in the DFT code (6 atoms): 15 s on 8 vCPUs (AMD EPYC).", "CCSD(T) in a triple-zeta basis, and MP2 in a quadruple-zeta one, in the DFT code, 2 runs (3 atoms): 6 s each on 4 vCPUs (AMD EPYC).", "PBE0-D3(BJ) single points of the two unrelaxed fragments, in the DFT code (3 atoms): 6 s on 4 vCPUs (AMD EPYC)."]}